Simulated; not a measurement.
{"title": "A matched pair for the selective deposition of HfO₂: Hf(NMe₂)₄, with no inhibitor, on Ta(110) and on HfO₂", "precursor": "Hf(NMe₂)₄ [tetrakis(dimethylamido)hafnium]", "series": ["Selective deposition: Hf(NMe₂)₄ [tetrakis(dimethylamido)hafnium], with no inhibitor, on two surfaces. The first is each member in turn, and the second is amorphous HfO₂ with 6.7 OH per nm²"], "method": "Plane-wave PAW DFT, on periodic slabs. Learned potentials quenched any glass and proposed the poses and paths, and r²SCAN+rVV10 refined the lowest, so it gives the structures, bond lengths and charges. The other functionals' energies are single points on those structures, with hybrids only where the slab has a gap. A lower pose or path may exist, and only a few sorts of first reaction were searched.", "known_errors": "Such calculations failed our test of whether they predict a measured selectivity. A kinetic rule, which we fixed beforehand, turned their energies into a call of growth on one surface, on the other, or with no selectivity. It was right for 22 of 50 published cases (44%), where always saying “no selectivity” is right for 25. Of the 25 selective cases it got 6 and had 3 backwards, and it called 9 of the other 25 selective. Where all the functionals agreed it was right for 19 of 38. On 24 further cases it got 11, as does that same guess. This tests the slabs, the energies and that rule together, and says nothing of any one energy's accuracy. The simpler comparisons of rates that are given here weren't tested themselves, and neither they nor the methods' agreement should be read as a forecast of whether or where a film grows. Each surface is one small, ideal patch, which is taken to stay as it is. A rate is that of the most reactive site that was found, however scarce, so a face with few such sites can seem as reactive as one with many. Steps, grain boundaries, dirt, later reactions, the precursor's decomposition in the gas and the growth of nuclei are left out, so a ratio of first steps' rates isn't a film's selectivity. This method's transition states missed our check against measurements: r²SCAN+rVV10 put 18 of 19, mostly of small molecules on silicon and metals, lower against the gas than experiments do, and was off by 0.38 eV on average (76% of their mean size, or 3.7 decades in a rate at 250 °C), and rev-vdW-DF2 by 0.30 eV (59%). A second check judged r²SCAN+rVV10's mean errors by pass marks that we fixed beforehand. Its measurements are mostly of small molecules, and its desorptions mostly of weakly bound ones, near 200 K. The 55 free-energy barriers to desorption from metals were 22% off, mostly too high, which passes, but is no better than guessing one value for all (rev-vdW-DF2 was 30% off, mostly too low, and misses). Without Au and Ag r²SCAN+rVV10's error is 32%, which would miss. The 31 on bare oxides and graphite were 18% off, which passes (rev-vdW-DF2 was 29% off, and misses). The 20 prefactors of desorption were 1.5 decades off, mostly too high, which only just passes, but is no better than guessing one value for all. The 16 free-energy barriers to a first reaction on metals were 26% off, mostly too low, which misses (rev-vdW-DF2 was 26% off, mostly too low, and misses). The 14 free-energy barriers to a layer's decomposition on metals were 51% off, mostly too high, which misses, and is no better than guessing one value for all (rev-vdW-DF2 was 50% off, and misses). The worst was four times too high, in a perfect layer that left its fragments no free site, and 3 more layers gave no value. The 10 chances that a precursor reacts at a collision were 4.2 decades off, too high in 8, which misses, and is no better than guessing one value for all (rev-vdW-DF2 was 4.0 decades off, too high in 8, and misses). About half of those references are our estimates from the dose that saturates a face, whereas the calculation is for its best site. The 12 chances that H₂ or CH₄ reacts at a collision with a metal were 1.6 decades off, too high in 12, which passes (rev-vdW-DF2 was 1.0 decades off, too high in 10, and passes). The 43 full layers' densities were 27% off, which misses. On metals the outcome was right for 42 of 43 molecules that react on heating, and 18 of 27 that leave whole, which misses. Another 5 of its slowest cases hadn't ended. No rate was checked for a precursor of Mo, Ru or Hf, on a native oxide, or for any precursor on a layer.", "definitions": "Energies are electronic ones, in eV, with no zero-point term. A binding energy, a top and a reaction energy count from the surface and the molecule apart, and are negative where they lie lower. A reaction's top is its highest saddle, or what stands in for one, and its products may lie higher still. Its barrier is that top above the whole molecule's bound state, as it's given. No barrier was searched between that state and the gas or a path's start, so the desorption barrier is taken as the binding's size. A reaction's values are those of the site where its path was followed, and its product may lie lower at another. A table of the fastest reaction's rates takes each method's own fastest at each temperature. A star marks what is bound to the surface, and ·H a molecule or ligand that has taken up a hydrogen.", "rates": {"about": "Rates are by transition-state theory, from each named method's energies on r²SCAN+rVV10's structures, with a value for each temperature. The spread is the range of the methods' logarithms. rev-vdW-DF2 and optB88-vdW are close kin, so their agreement shows little. Gases are ideal, with their translation, rigid rotation, symmetry number and spin. Calculated vibrations are r²SCAN+rVV10's harmonic ones, of the whole molecule and of the surface's light atoms that it engages. A small imaginary one counts as real, and any under 50 cm⁻¹ is raised to that. Estimated vibrations come from a rule of ours, which turns a gas's rigid motions into soft vibrations and is fitted to calculated ones, so their prefactors are only typical ones. On 919 calculated states, most of them outside that fit, it misses the free energy's thermal part by 12% on average (about 13-fold in a rate at 280 °C), and by far more with bulky ligands, so it's shifted to match a like calculated state where there is one. Every site is taken to cover 0.2 nm², to match the calculated one, to ignore its neighbours and to trap each molecule that strikes it while it's empty. Desorption follows from that by detailed balance. “At once” marks a constant over kT/h, about 10¹³ s⁻¹, where this theory fails and no spread is given. A reaction's rate is how fast an unreacted site is converted for good, if that were its only reaction. A product can fall back until its by-product leaves, or until a further step uses it up, which is assumed to take a second. Only the time that a site spends unreacted is counted, so a rate can exceed that step's. An H atom that splits off an arriving molecule on a metal is assumed not to return. The rate includes the wait for a molecule, so it can't exceed the collisions, and methods that all reach that limit may still differ on the barrier. Tunnelling, other conformers and a weakly bound molecule's free gliding are left out, so the spread isn't the whole error. These are single steps on an ideal face, and not rates of growth.", "celsius": [150, 250, 350], "pressures_Pa": {"precursor": 10}}, "surfaces": {"Ta(110)": {"is": "bare Ta(110)", "work_function_eV": {"r²SCAN+rVV10": 4.98}}, "HfO₂": {"is": "amorphous HfO₂ with 6.7 OH per nm²", "note": "This is one patch of 1.2 nm² of one glass, whose sites differ from each other and from other patches'.", "slab's_band_edges_from_the_vacuum_eV": {"r²SCAN+rVV10": {"highest_filled": -5.69, "lowest_empty": -1.4}, "HSE06-D3(BJ)": {"highest_filled": -6.39, "lowest_empty": -1.07}}}}, "precursor_on_the_clean_surfaces": {"Ta(110)": {"cell": "1.23 nm², 64 atoms before the gas, 3×3 k-points and 510 eV", "whole_molecule": {"held_by": "3 bonds between its Hf and the face's Ta and 3 bonds between its N and the face's Ta", "shortest_distances_Å": {"its Hf to the face's Ta": 3.02, "its N to the face's Ta": 2.27}, "its_most_stretched_bond": "Hf–N, by 7%", "bader_charge_of_the_bound_molecule_e": -0.62, "binding_energy_eV": {"r²SCAN+rVV10": -3.52, "rev-vdW-DF2": -2.86, "optB88-vdW": -2.91, "spread": "0.66 eV (19%)"}, "vibrations": "calculated", "desorption": {"log10_rate_constant_per_second": {"r²SCAN+rVV10": [-19.0, -11.0, -5.7], "rev-vdW-DF2": [-11.1, -4.7, -0.3], "optB88-vdW": [-11.8, -5.2, -0.8], "spread": [7.9, 6.3, 5.4]}}}, "fastest_reaction_by_r²SCAN+rVV10_at_250_C": {"equation": "Hf(NMe₂)₄ → C₈H₂₃HfN₄* + H*, by C–H scission", "doubts": ["Some of these results are doubtful; see the notes after them."], "sort": "scission of one of its C–H bonds", "lengths_at_its_top_Å": {"C–H, parting": 1.44}, "bader_charge_of_the_gas's_atoms_at_its_end_e": -1.68, "barrier_eV": {"r²SCAN+rVV10": 0.38, "rev-vdW-DF2": 0.41, "optB88-vdW": 0.48, "spread": "0.10 eV (26%)"}, "reaction_energy_eV": {"r²SCAN+rVV10": -5.09, "rev-vdW-DF2": -4.23, "optB88-vdW": -4.19, "spread": "0.90 eV (18%)"}, "vibrations": "calculated", "notes_on_the_results": {"doubts": ["Its reaction energy is that of a lower form of the product, to which no way was calculated."]}}, "log10_rate_of_the_fastest_reaction_per_site_per_second": {"r²SCAN+rVV10": [4.1, 4.1, 4.0], "rev-vdW-DF2": [4.1, 4.1, 4.0], "optB88-vdW": [4.1, 4.1, 4.0], "spread": [0.0, 0.0, 0.0]}, "other_reactions": [{"equation": "Hf(NMe₂)₄ → HfC₆H₁₈N₃* + C₂H₅N* + H*, in which further bonds part too", "doubts": ["Some of these results are doubtful; see the notes after them."], "r²SCAN+rVV10": {"reaction_energy_eV": -5.51}, "notes_on_the_results": {"doubts": ["Bonds other than its own changed too, and the energies include that.", "On its path the molecule comes near its periodic image, so the values include that contact."]}}]}, "HfO₂": {"cell": "1.19 nm², 105 atoms before the gas, 1×1 k-points and 540 eV", "doubts": ["Some of these results are doubtful; see the notes after them."], "whole_molecule": {"held_by": "1 bond between its Hf and the face's O, 1 bond between its N and the face's Hf and 1 hydrogen bond between its N and the face's H", "shortest_distances_Å": {"its Hf to the face's O": 2.13, "its N to the face's Hf": 2.33, "its N to the face's H": 1.88}, "its_most_stretched_bond": "Hf–N, by 11%", "bader_charge_of_the_bound_molecule_e": 0.07, "binding_energy_eV": {"r²SCAN+rVV10": -2.19, "rev-vdW-DF2": -1.83, "optB88-vdW": -2.14, "HSE06-D3(BJ)": -2.18, "ωB97M-V": -2.24, "spread": "0.41 eV (19%)"}, "vibrations": "calculated", "desorption": {"log10_rate_constant_per_second": {"r²SCAN+rVV10": [-2.5, 2.2, 5.5], "rev-vdW-DF2": [1.7, 5.7, 8.3], "optB88-vdW": [-1.9, 2.7, 5.9], "HSE06-D3(BJ)": [-2.4, 2.3, 5.5], "ωB97M-V": [-3.2, 1.7, 5.0], "spread": [4.9, 4.0, 3.3]}}}, "fastest_reaction_by_r²SCAN+rVV10_at_250_C": {"equation": "O–H* + Hf(NMe₂)₄ → O–Hf(NMe₂)₃* + HNMe₂", "doubts": ["Some of these results are doubtful; see the notes after them."], "sort": "exchange of its NMe₂ with the face's O–H", "lengths_at_its_top_Å": {"O–H, parting": 1.1, "H–N, forming": 1.5, "Hf–O, forming": 2.56}, "barrier_eV": {"r²SCAN+rVV10": 0.13, "rev-vdW-DF2": 0.16, "optB88-vdW": 0.12, "HSE06-D3(BJ)": 0.13, "ωB97M-V": 0.11, "spread": "0.05 eV (38%)"}, "desorption_barrier_of_the_by_product_eV": {"r²SCAN+rVV10": 1.08, "rev-vdW-DF2": 0.94, "optB88-vdW": 1.08, "HSE06-D3(BJ)": 0.92, "ωB97M-V": 1.17, "spread": "0.25 eV (23%)"}, "vibrations": "calculated and estimated", "notes_on_the_results": {"doubts": ["Another proposed path, which might be lower, came to nothing in DFT."]}}, "log10_rate_of_the_fastest_reaction_per_site_per_second": {"r²SCAN+rVV10": [4.1, 4.1, 4.0], "rev-vdW-DF2": [4.1, 4.1, 3.9], "optB88-vdW": [4.1, 4.1, 4.0], "HSE06-D3(BJ)": [4.1, 4.1, 4.0], "ωB97M-V": [4.1, 4.1, 4.0], "spread": [0.0, 0.0, 0.1]}, "other_reactions": [{"equation": "Hf(NMe₂)₄ → HfC₈H₂₄N₄(H)*, with what it took from the face in brackets", "no_result": "DFT followed it, but its top, its product or its rate was unsound, so its values are left out. As calculated it wasn't clearly faster than those that are given, though it might be."}, {"equation": "Hf(NMe₂)₄ → Hf(NMe₂)₃* + NMe₂*", "no_result": "DFT followed it, but its top, its product or its rate was unsound, so its values are left out. As calculated it wasn't clearly faster than those that are given, though it might be."}], "notes_on_the_results": {"doubts": ["The face has rearranged under the bound molecule, in that 1 of its Hf–O bonds parted. The binding includes that, and no barrier to it was searched for."]}}}, "comparison": {"about": "These are calculated steps on ideal slabs, and no forecast of whether or where a film grows, even where the methods agree. A rule that we built on such steps called 22 of 50 published cases of selective deposition rightly (44%), where always saying “no selectivity” gets 25. What follows comes from the same states as the rates above. The precursor's uptake is how often an empty site gains it for at least a second. Where the bound molecule stays that long, every collision is assumed to count, less any that a calculated saddle before that state turns back. Otherwise it's the collisions times the chance of its likeliest reaction that leaves its central atom there. It has a range where a product can fall back or carry that atom off, or where the whole molecule, if it ignored its neighbours, would fill most sites but leaves within a second, as the further step that uses that state up takes a second or no time. Where r²SCAN+rVV10 has a by-product leave within that second, its calculated exit is the further step, and gives no range.", "log10_of_the_precursor's_uptake_on_Ta(110)_over_that_on_HfO₂": {"r²SCAN+rVV10": [0.0, 0.0, 0.0], "rev-vdW-DF2": [0.0, 0.0, 0.2], "optB88-vdW": [0.0, 0.0, 0.0], "spread": [0.0, 0.0, 0.2]}, "at_250_C": "By r²SCAN+rVV10, on Ta(110) the precursor binds by 3.5 eV and stays, and is assumed to be taken up at every collision, which is an upper limit, as any barrier on its way in is left out. On HfO₂ the precursor is taken up by reacting (O–H* + Hf(NMe₂)₄ → O–Hf(NMe₂)₃* + HNMe₂), at about 10^4 s⁻¹. Its calculated uptake is within tenfold on the two by all 3 methods. It's over 1 s⁻¹ on both by all 3 methods."}, "run_times": {"about": "Measured hours of all the calculations that this pair draws on, most of which other records share. A card is a GPU.", "programs": ["dft", "dft", "PET-MAD-S 1.6.0", "dft-python", "simple-dftd3 1.7"], "r²SCAN+rVV10": {"core_hours": 2097.85}, "rev-vdW-DF2": {"core_hours": 63.05}, "optB88-vdW": {"core_hours": 57.48}, "HSE06-D3(BJ)": {"core_hours": 3.02, "card_hours": 0.06}, "ωB97M-V": {"core_hours": 8.68, "card_hours": 0.14}, "searches, and other runs": {"core_hours": 300.24, "card_hours": 0.1}}}